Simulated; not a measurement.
{"defect": "a vacancy of O", "passivant": "F", "place": "0.6 Å into the amorphous In₃GaZn₂O₈ from interface 2, amorphous In₃GaZn₂O₈ over amorphous Al₂O₃", "stack": "amorphous Al₂O₃ on amorphous In₃GaZn₂O₈", "series": ["the passivants of one O vacancy (at O135, a vacancy of O) in a stack of amorphous Al₂O₃ on amorphous In₃GaZn₂O₈, by the passivant", "F, at the vacancy that O135 leaves in a stack of amorphous Al₂O₃ on amorphous InGa₃Zn₂O₈, and in stacks made from the same glass, by the channel's share of In among In and Ga"], "model": "The clean cell has 270 atoms and is 11.0 × 11.0 Å in the plane. It repeats 15 Å of amorphous In₃GaZn₂O₈ and 12 Å of amorphous Al₂O₃, with no vacuum. The periodic stack has 15 Å of amorphous In₃GaZn₂O₈ and 12 Å of amorphous Al₂O₃, with two abrupt interfaces and no hydrogen. Both glasses were melted and quenched together, with walls to keep their cations from mixing, on the learned potential NEP89, and then annealed on the learned potential PET-MAD, while a restraint kept the layers from polarising along the normal. This one was chosen from 8 that r²SCAN relaxed, by their energies, gaps, built-in fields and odd coordinations. It was quenched as InGaZnO₄, and In then replaced half of the Ga, evenly in depth and on the sites with more neighbours. r²SCAN aged it by keeping whichever of 882 local disturbances lowered it, and relaxed its atoms and its period at a fixed area. The glass rearranged on that replacement, with atoms moving by up to 2.1 Å, so a site may have other neighbours than in the InGaZnO₄ stack. It is one model of many possible local structures.", "method": "Plane-wave PAW DFT in our DFT code, with waves that fade out about a cutoff of 510 eV and end at 561, the one k-point (¼, ¼, ¼) and 0.01 eV of Gaussian smearing. The meta-GGA r²SCAN and the screened hybrid HSE06 each relaxed all the atoms, at a fixed lattice. The learned potential PET-MAD, which knows no charge, relaxed 50 starts of the bare defect and 46 with the passivant, and proposed their forms. Rough neutral single points, and then the relaxed states' orbitals, suggested which charges could be stable with the Fermi level between about -0.5 and 3.9 eV on HSE06's scale below. No charge past ±4 was tried, nor past ±2 in a cell that differs from the clean one only by an O atom or an added H. r²SCAN relaxed the likeliest forms, and any that were built by rule, with the charge +2, +1 or 0 when bare and +1 or 0 with the passivant. In each charge that the bare defect or the passivated one held, it also relaxed any new form among the lowest two that another learned potential found from those forms and 32 or more distortions. For the bare and the passivated defect that search had two rounds, whose starts and forms are counted together, repeats included. The second had more and other distortions, and handed up to twice as many forms to r²SCAN. HSE06 relaxed the lowest of them, and further starts. Each charge's lowest state was then solved again with a free spin and a search for lower electronic states. A charge counts only if it stays at the defect, and its periodic images are removed by this study's own solution of Komsa and Pasquarello's model for layered dielectrics. The single points are only of the charges that HSE06 holds. So small a cell can't show a shallow level. A layer's band edges are calculated apart, in the same functional on a k-mesh, and lined up by the potential at its inner atoms. They are the bulk material's, and lack a thin layer's confinement, though a monolayer's are those of the lone sheet. A crystal's have r²SCAN's shift from spin–orbit coupling, which nothing else has, and a glass's lie in the tails of its bands. No energy has vibrations or temperature.", "known_errors": "Against 10 measured activation energies of H₂'s reaction with dangling bonds and of the H's loss, with zero-point terms, HSE06 was 0.35 eV off on average (16% of their size). That missed our marks, but beat predicting no change between like cases. The others' mean misses were: HISS 0.36 eV (17%), r²SCAN 0.39 eV (18%). At the Si and Ge of a channel, its barriers counted from H₂ in the gas were on average 0.33 eV too low (21%), and its energies to free an H atom 0.48 eV too high (18%). Some of the measured barriers count from H₂ dissolved in the oxide, which could move that first error by 0.1 eV (6%) either way. Those are all in Si, SiGe, SiC or SiO₂, and no other material's, passivant's or step's energy was checked. r²SCAN's anharmonic X–H stretches were on average 2.6% from 12 measured ones, some of them on free surfaces. That failed our check, as it did no better between like cases than predicting no change. Against 10 measured levels of dangling bonds at Si and SiC under SiO₂, HSE06 was 0.58 eV off on average (28% of the gap). That failed our check, as it did no better between like cases than predicting no change. On Si its +1/0 levels were on average 0.31 eV too low (28%), and its 0/−1 levels 0.13 eV too high (12%). On SiC those of a C adatom over a second-layer C, which may not be the measured centre, were 2.01 eV too high (62%). Against 46 measured levels of main-group defects in bulk crystals, placed in the middle of such stacks' channels, HSE06 gave a value for 43, and was 0.13 eV off on average (7% of the gap). That missed our marks, but beat predicting no change between like cases. Against 24 measured levels of transition metals placed likewise, HSE06 was 0.18 eV off on average (13% of the gap). That passed our check. Against 9 measured levels in insulators, which are less surely assigned, HSE06 gave a value for 7, and was 0.54 eV off on average (8% of the insulator's calculated gap), mostly too low. That missed our marks, but beat predicting no change between like cases. Against 36 measured valence offsets at insulators, HSE06 was 0.73 eV off on average (36% of their size), mostly too low. That missed our marks, but beat predicting no change between like cases. HSE06's isotropic hyperfine couplings were a median of 22% from 9 measured ones. That missed our marks, but beat predicting no change between like cases. A 4×4 k-mesh moved r²SCAN's formation energies of seven defects by up to 0.03 eV (about 1%) in a stack on Si that is 12 Å wide, and a Si vacancy's by 0.18 eV (about 5%) in one of 11 Å. The search for forms had one round unless the method says two, and it can miss a lower one, above all in a glass. After one round, a harder search put some charge over 0.1 eV lower in r²SCAN in 18 of 70 random defects, by 0.55 eV on average (19% of those formation energies) and up to 1.3. After two, a third round did so in 8 of 50 others, by 0.47 eV on average (23% of those formation energies) and up to 1.0. A state with fewer than two unpaired electrons had our DFT code's light search for lower electronic states, and its standard one lowered none of 180 such states. In 139 defects, VASP's r²SCAN levels on the same structures differed by 0.02 eV on average (0.8% of the first layer's HSE06 gap). In 73 cases drawn at random, a wider search from another seed found a passivated form over 0.1 eV lower in r²SCAN for 21, by up to 3.44 eV (74% of its binding energy). In 69 cases, VASP's r²SCAN binding energy on the same structures differed by 0.03 eV on average (0.5%).", "notes": ["The lone interstitial: In HSE06's charge −1 it brings the new bonds In30–F271, Zn54–F271 and O134–Al171.", "Bare: In charge +2 the atoms ended in different forms in HSE06 and r²SCAN, so part of their difference is one of structure.", "Bare: No vacancy was annealed. An ionic glass can close up around an ionised one, so charge +2 may reach lower forms, which would raise its levels. In two bulk cells of amorphous IGZO, anneals gained 0.5 to 0.9 eV, though much of that may have been the glass's own ageing.", "Bare: A level within about 1 eV of an edge of amorphous In₃GaZn₂O₈ may be that of a carrier which the glass traps by itself, beside the defect.", "Bare: At a level outside the gap of amorphous In₃GaZn₂O₈, one of the two charges would in time give its carrier to those bands. It stays at the defect here, since this thin cell's gap is wider or its own atoms hold it.", "With the passivant: Other charges were tried only in r²SCAN, which gave none that HSE06 took up. This cell can't show a shallow level.", "Bare: In a separate study of the same states, a cell of twice the area moved HSE06's level +2/+1 by -0.31 eV (14% of the gap). So the levels aren't converged to better than that."], "conventions": "Edges, levels and orbitals count from each functional's own valence edge of amorphous In₃GaZn₂O₈, where that layer comes nearest to the bare defect, though a lone interstitial inside that layer counts from the edge at its own place. A built-in field makes that edge vary with depth, which moves any energy that changes the charge. A binding energy is what it takes to remove the passivant, and a reaction energy is negative where passivation gives energy off. An energy at an edge or at mid-gap has the Fermi level there in amorphous In₃GaZn₂O₈, and each defect in its lowest held charge. Atoms keep their numbers in the clean stack, added ones follow those, and z runs across the layers. Each near atom is at its periodic image nearest the defect, so a bond may cross the cell's edge. An IAO charge is an atom's charge in our DFT code's intrinsic atomic orbitals.", "band_edges_eV": {"HSE06": {"amorphous In₃GaZn₂O₈": {"valence": 0.0, "conduction": 2.26}, "amorphous Al₂O₃": {"valence": -0.51, "conduction": 4.93}}, "HISS": {"amorphous In₃GaZn₂O₈": {"valence": 0.0, "conduction": 3.19}, "amorphous Al₂O₃": {"valence": -0.6, "conduction": 5.9}}, "TASK": {"amorphous In₃GaZn₂O₈": {"valence": 0.0, "conduction": 2.07}, "amorphous Al₂O₃": {"valence": -0.63, "conduction": 5.48}}, "r²SCAN": {"amorphous In₃GaZn₂O₈": {"valence": 0.0, "conduction": 1.18}, "amorphous Al₂O₃": {"valence": -0.51, "conduction": 3.86}}}, "binding_energy_eV": {"against a free F atom": {"with both in charge +1": {"HSE06": 6.61, "HISS": 6.81, "r²SCAN": 6.9}, "at the valence edge": {"HSE06": 3.62, "HISS": 3.26, "r²SCAN": 5.11}, "at mid-gap": {"HSE06": 4.76, "HISS": 4.85, "r²SCAN": 5.7}, "at the conduction edge": {"HSE06": 5.89, "HISS": 6.44, "r²SCAN": 6.29}}, "against interstitial F, as found at one place 5.9 Å into the amorphous In₃GaZn₂O₈": {"at the valence edge, where HSE06 gives that the charge −1": {"r²SCAN": 2.45}, "at mid-gap, where HSE06 gives that the charge −1": {"r²SCAN": 2.45}, "at the conduction edge, where HSE06 gives that the charge −1": {"r²SCAN": 2.45}}}, "reaction_energy_at_mid-gap_eV": {"exchanging atoms with F₂ molecules": {"HSE06": -3.98, "HISS": -4.2, "r²SCAN": -4.85}, "from HF, giving off 1/2 H₂": {"r²SCAN": -2.03}}, "effect on the gap of amorphous In₃GaZn₂O₈": {"bare, it has the charge +2 across the gap, as a fixed charge or an ionised donor; with the passivant, it has the charge +1 across the gap, as a fixed charge or an ionised donor": ["HSE06", "HISS", "r²SCAN"]}, "lowest_held_charges_as_the_Fermi_level_rises_through_that_gap": {"bare": {"HSE06": ["+2"], "HISS": ["+2"], "TASK": ["+2", "0"], "r²SCAN": ["+2"]}, "passivated": {"HSE06": ["+1"], "HISS": ["+1"], "r²SCAN": ["+1"]}}, "charge_transition_levels_eV": {"bare": {"+2/0": {"HSE06": 2.63, "HISS": 3.26, "TASK": 1.78, "r²SCAN": 1.6}, "+1/0, which are never the lowest together in HSE06": {"HSE06": 2.29, "TASK": 1.15, "r²SCAN": 1.42}}, "passivated": "No deep level was found."}, "agreement_of_the_functionals": {"spread_of_the_binding_energy_at_mid-gap": "0.94 eV, or 20% of HSE06's binding energy", "all_give_the_reaction_with_the_elements_one_sign": true, "all_give_one_effect_on_the_gap": true}, "bare_at_mid-gap_in_HSE06": [{"charge": "+2", "net_spin_moment_mu_B": 0, "atoms": [{"atom": "Al181", "bonds_angstrom": {"O114": 1.723, "O208": 1.756, "O194": 1.773, "O73": 1.874}, "bond_angles_degrees": [83.4, 86.0, 98.5, 109.9, 138.2, 151.2], "iao_charge": 1.36, "iao_charge_in_the_clean_stack": 1.33}, {"atom": "Ga5", "bonds_angstrom": {"O121": 1.814, "O96": 1.882, "O238": 1.902, "O257": 1.911}, "bond_angles_degrees": [93.1, 96.9, 106.2, 106.6, 122.0, 123.9], "iao_charge": 1.06}, {"atom": "In32", "bonds_angstrom": {"O256": 2.014, "O209": 2.08, "O80": 2.095, "O257": 2.176}, "bond_angles_degrees": [74.5, 83.1, 106.3, 117.4, 126.0, 147.7], "iao_charge": 1.24, "iao_charge_in_the_clean_stack": 1.23}, {"atom": "O89", "bonds_angstrom": {"Al160": 1.712, "Al143": 1.863, "In9": 2.132}, "bond_angles_degrees": [91.9, 127.8, 137.6], "iao_charge": -0.9, "iao_charge_in_the_clean_stack": -0.82}, {"atom": "In17", "bonds_angstrom": {"O95": 2.066, "O131": 2.071, "O75": 2.113, "O243": 2.141, "O64": 2.332}, "iao_charge": 1.15, "iao_charge_in_the_clean_stack": 1.14}, {"atom": "O238", "bonds_angstrom": {"Ga5": 1.902, "Zn58": 1.951, "In19": 2.106}, "bond_angles_degrees": [87.7, 93.4, 111.1], "iao_charge": -0.95, "iao_charge_in_the_clean_stack": -0.98}, {"atom": "In27", "bonds_angstrom": {"O118": 2.079, "O69": 2.107, "O116": 2.261, "O257": 2.317, "O252": 2.412, "O120": 2.44}, "iao_charge": 1.21, "iao_charge_in_the_clean_stack": 1.23}, {"atom": "O198", "bonds_angstrom": {"Zn51": 2.008, "Zn58": 2.039, "In4": 2.148, "In26": 2.338}, "bond_angles_degrees": [85.6, 95.4, 106.6, 111.0, 111.4, 136.8], "iao_charge": -1.03, "iao_charge_in_the_clean_stack": -0.96}], "distances_across_the_defect_angstrom": {"Ga5–In32": 3.52, "Al181–In32": 3.94, "Al181–Ga5": 4.7}, "new_bonds_angstrom": {"Ga5–O238": 1.9, "In19–O126": 2.4, "In27–O120": 2.44, "In27–O252": 2.41, "Zn58–O198": 2.04, "O73–Al181": 1.87, "O86–Al185": 2.22, "Al170–O222": 2.0}, "broken_bonds_angstrom": {"Ga5–O89": 3.19, "In17–O238": 2.71, "In27–O198": 2.67, "In28–O94": 3.21, "In32–O109": 2.71, "Zn58–O256": 3.24, "O97–Al187": 2.55, "Al165–O222": 2.92}, "largest_move_of_a_host_atom_angstrom": {"within 5 Å": 1.49, "beyond": 0.68}, "included_correction_for_periodic_images_eV": 0.16}], "passivated_in_HSE06": [{"charge": "+1", "net_spin_moment_mu_B": 0, "atoms": [{"atom": "F271", "bonds_angstrom": {"Al181": 1.728, "In32": 2.288}, "bond_angles_degrees": [133.9], "iao_charge": -0.51}, {"atom": "Zn46", "bonds_angstrom": {"O65": 2.01, "O114": 2.036, "O77": 2.154, "O92": 2.22, "O128": 2.296}, "iao_charge": 1.54, "iao_charge_in_the_clean_stack": 1.54}, {"atom": "O136", "bonds_angstrom": {"Al185": 1.744, "Al143": 1.786, "Zn55": 1.938}, "bond_angles_degrees": [111.3, 120.1, 121.7], "iao_charge": -1.03, "iao_charge_in_the_clean_stack": -1.05}, {"atom": "O97", "bonds_angstrom": {"Al170": 1.804, "Al165": 1.821, "In9": 2.123}, "bond_angles_degrees": [106.7, 113.6, 128.2], "iao_charge": -0.87, "iao_charge_in_the_clean_stack": -0.86}, {"atom": "Al187", "bonds_angstrom": {"O99": 1.773, "O92": 1.778, "O251": 1.8, "O249": 1.924}, "bond_angles_degrees": [90.0, 93.2, 104.4, 114.8, 115.5, 126.4], "iao_charge": 1.34, "iao_charge_in_the_clean_stack": 1.33}], "new_bonds_angstrom": {"In32–F271": 2.29, "Zn46–O77": 2.15, "Zn46–O128": 2.3, "Al181–F271": 1.73}, "broken_bonds_angstrom": {"Zn46–O136": 2.97, "O97–Al187": 2.42}, "largest_move_of_a_host_atom_angstrom": {"within 5 Å": 0.75, "beyond": 0.28}, "included_correction_for_periodic_images_eV": 0.04, "near_atoms_angstrom": {"F271": [0.0, 0.0, 0.0], "Al181": [0.97, 0.76, -1.21], "In32": [-2.25, -0.24, 0.3], "O208": [-0.26, 1.44, -2.25], "Ga5": [0.11, -2.78, 0.37], "O194": [1.88, -0.48, -2.09], "O121": [0.89, -2.0, 1.87], "O114": [2.06, 1.95, -0.61], "O73": [-0.68, -1.24, -2.56], "O256": [-1.74, -0.45, 2.31], "O257": [-1.72, -2.43, 0.54], "Al166": [-1.52, 0.23, -2.76], "O109": [-2.39, 1.97, 0.94], "O209": [-2.84, 0.41, -1.62], "Al160": [0.89, -1.88, -2.63], "O89": [1.05, -2.97, -1.25], "In35": [-1.37, 1.74, 2.75], "O65": [0.37, 3.37, 1.6], "Zn55": [-2.06, 3.59, -0.1], "Al185": [-0.26, 3.13, -2.72], "Zn46": [1.9, 3.73, 0.35], "O136": [-0.57, 4.03, -1.26], "O77": [3.23, 2.79, 1.75], "In9": [2.7, -4.2, -0.55], "O249": [1.4, 3.39, -3.45], "Al143": [-0.02, -5.28, -1.41], "O92": [1.79, 5.09, -1.4], "O99": [4.15, 3.62, -2.49], "Al187": [2.74, 4.63, -2.83], "O97": [3.72, -4.2, -2.41], "Al165": [3.15, -3.52, -4.01], "O128": [3.4, 5.4, 0.83], "Al170": [5.45, -3.85, -2.06], "O251": [2.47, -5.35, -4.3]}}], "higher_forms_with_the_passivant": {"charge +1": {"r²SCAN": [{"eV_higher": 0.04, "net_spin_moment_mu_B": 0, "new_bonds_angstrom": {"In32–F271": 2.29, "Al170–O222": 2.24, "Al181–F271": 1.73}, "broken_bonds_angstrom": {"O97–Al187": 2.52, "Al165–O222": 2.72}}, {"eV_higher": 0.17, "net_spin_moment_mu_B": 0, "new_bonds_angstrom": {"Ga5–O238": 1.96, "Ga16–O198": 2.11, "In19–O126": 2.31, "In26–O214": 2.34, "In32–F271": 2.19, "Al181–F271": 1.72}, "broken_bonds_angstrom": {"Ga5–O89": 3.0, "In26–O198": 3.29}}, {"eV_higher": 0.42, "net_spin_moment_mu_B": 0, "new_bonds_angstrom": {"Ga5–O73": 2.14, "Ga5–O118": 1.92, "Ga15–O203": 2.14, "In32–F271": 2.34, "Zn46–O77": 2.13, "Zn46–O128": 2.23, "Zn58–O121": 1.99, "Al181–F271": 1.72}, "broken_bonds_angstrom": {"Ga5–O121": 3.51, "Zn46–O136": 3.05, "Zn58–O227": 2.39, "O89–Al143": 2.54}}]}}, "charges_tried_and_not_held_with_the_passivant": {"r²SCAN": {"0": "an electron lay in the stack's own empty states, wholly or in part"}}, "run_times": ["r²SCAN relaxation in our DFT code, 45 runs (269 to 271 atoms): 64 to 851 s each on 16 vCPUs (AMD EPYC, Intel Xeon).", "search of the defect's forms with the learned potential PET-MAD, 6 runs (269 to 271 atoms): 178 to 768 s each on 16 vCPUs (AMD EPYC, Intel Xeon).", "r²SCAN single point with a search for lower states in our DFT code, 6 runs (269 to 271 atoms): 129 to 301 s each on 16 vCPUs (AMD EPYC).", "r²SCAN rough single points on the proposed forms in our DFT code, 10 runs (269 to 271 atoms): 66 to 373 s each on 16 vCPUs (AMD EPYC, Intel Xeon).", "relaxations with a learned potential, and not DFT, 10 runs (269 to 271 atoms): 6 to 19 s each on one shared H100.", "HSE06 relaxation in our DFT code (270 atoms): 32 s on one H200.", "HSE06 single point with a search for lower states in our DFT code (270 atoms): 598 s on 32 vCPUs (AMD EPYC).", "HSE06 relaxation in our DFT code, 4 runs (269 to 271 atoms): 296 to 696 s each on 16 vCPUs (AMD EPYC).", "HSE06 relaxation in our DFT code, 2 runs (269 to 270 atoms): 19 to 22 s each on one H100.", "HSE06 relaxation in our DFT code (269 atoms): 550 s on 32 vCPUs (AMD EPYC).", "HSE06 single point with a search for lower states in our DFT code, 4 runs (269 to 271 atoms): 34 to 41 s each on one H200.", "HSE06 single point with a search for lower states in our DFT code (269 atoms): 60 s on one H100.", "HISS single point with a search for lower states in our DFT code, 3 runs (269 to 270 atoms): 50 to 53 s each on one H200.", "HISS single point with a search for lower states in our DFT code (270 atoms): 909 s on 32 vCPUs (Intel Xeon).", "HISS single point with a search for lower states in our DFT code (269 atoms): 87 s on one H100.", "TASK single point with a search for lower states in our DFT code, 4 runs (269 to 270 atoms): 136 to 422 s each on 16 vCPUs (AMD EPYC)."]}